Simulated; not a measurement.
{"formula": "Ca2Ni3IrGe4", "space_group": "P-4m2", "property": "plasma frequency and Fermi velocity", "method": {"name": "r²SCAN", "program": "The DFT code and BoltzTraP2 26.3.1", "known_error": "In our tests on 28 metals, its plasma frequencies missed the measured ones by 13% in the median and were mostly too high, most of all in the magnets Fe and FeSn, at 1.7 and 2.6 times the measured."}, "notes": ["BoltzTraP2 interpolated the bands from 765 irreducible k-points. The sums over the Fermi surface are at 300 K, without spin–orbit coupling. The plasma frequency is Drude's, unscreened. All electrons are taken to have one mean free path λ, which isn't calculated. Correlations that make electrons heavier are left out."], "values": {"plasma_frequency_eV": 4.32, "rms_fermi_velocity_1e5_m_per_s": 5.51, "resistivity_times_mean_free_path_1e-16_ohm_m2": 15.2, "lowest_plasma_frequency_eV": 2.51, "highest_plasma_frequency_eV": 4.98, "resistivity_times_mean_free_path_along_best_axis_1e-16_ohm_m2": 11.2, "resistivity_times_mean_free_path_along_worst_axis_1e-16_ohm_m2": 50.3}, "structure": {"cell": {"a": 4.029, "c": 10.087}, "sites": [["Ca", "2g", 0, 0.5, 0.2574], ["Ni", "1a", 0, 0, 0], ["Ni", "2g", 0, 0.5, 0.6268], ["Ir", "1b", 0.5, 0.5, 0], ["Ge", "1c", 0.5, 0.5, 0.5], ["Ge", "1d", 0, 0, 0.5], ["Ge", "2g", 0, 0.5, 0.8621]], "relaxed_in": "r²SCAN", "starting_structure": "a calculated one from the Alexandria database"}, "ground_state": {"method": "r²SCAN", "program": "dft", "energy_above_hull_meV_per_atom": 13, "magnetic_order": "none"}, "notes_on_the_results": {"notes": ["The plasma frequency is 4.98 eV in the ab plane and 2.51 along c, with a root mean square of 4.32. On their own k-mesh, these sums have 0.38 states per eV and atom at the Fermi level.", "The resistivity times λ is 11.2 × 10⁻¹⁶ Ω m² in the ab plane and 50.3 along c, with a harmonic mean of 15.2."]}, "run_times": {"this_property": ["r²SCAN single point with band energies (10 atoms, 256 k-points, bands at 56 k-points): 34 s on 4 vCPUs (Intel Xeon).", "r²SCAN single point with band energies, 6 runs (10 atoms, 256 k-points): from 31 s (bands at 135 k-points) to 73 s (bands at 320 k-points) on 16 vCPUs (Intel Xeon), summing to 4.7 min.", "BoltzTraP2, band interpolation and Boltzmann transport, 4 runs (10 atoms): from 5 s (7 bands, 56 irreducible k-points) to 9 s (8 bands, 765 irreducible k-points) on 4 vCPUs (AMD EPYC), summing to 26 s.", "Together these used 79 vCPU-minutes."]}}